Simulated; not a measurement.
{"step": "C2H2* → CHC* + H*", "covered_by": "I*, 3 in the cell, or 3.2 a nm²", "face": "NiAl(110)", "about": "Part of a network of reactions for the thermal atomic layer deposition of NiAl on itself. The slab was cut from the crystal at rev-vdW-DF2's lattice (a = 2.881 Å), and is 6.2 Å thick, with its lowest 50% of atoms held and Al and Ni outermost. In rev-vdW-DF2 it had the lowest surface energy of 8 endings of 5 low-index faces that aren't polar, each in its smallest cell, at chemical potentials midway between those of the film's equilibria with its two neighbouring solids. In rev-vdW-DF2's tests of this slab with Cl, CO and an adatom, a finer k-mesh than the energies' moved an energy of adsorption by up to 0.02 eV (1.2%), a wider cell (where the site was the same) by 0.01 eV (1.1%), and more held layers by 0.04 eV (2.9%), where the percentages are of those energies' mean size.", "method": "Plane-wave PAW DFT in our DFT code. rev-vdW-DF2 made the structures and vibrations, from starts that learned potentials proposed, and r²SCAN+rVV10, optB88-vdW and RPBE are single points on those structures. optB88-vdW is close kin to rev-vdW-DF2, so their agreement shows little. RPBE has no dispersion, so it binds large fragments too weakly, to the slab and to each other. A star marks what is adsorbed. Energies are electronic, with no zero-point energy unless they say so. PET-MAD ran with D3 dispersion. The slab is Al32Ni32, with its lowest 32 atoms held, in a cell of 0.94 nm² by 22.5 Å, with a dipole correction. Its k-mesh is 2×2 shifted for structures and 3×3 for energies, which are extrapolated from a Gaussian smearing of 0.2 eV. Each energy had a search for lower electronic states. rev-vdW-DF2's also tested for a magnet, and the other methods have spin only where it found one. In a bond or a structure the slab's atoms are marked (s) and the layer's (l), and z is from the slab's highest atom under the layer alone. Atoms count as bonded within 1.22 times the sum of their covalent radii plus 0.1 Å, and hollows of different stacking aren't told apart. Wavenumbers are with the slab held still, so by the reduced mass the stretch of a bond to one of its atoms is too low, by up to about half where that atom is much the lighter. The layer is held still too, so the stretch of a heavy atom's bond to one of its light atoms can be several times too low. The layer's copies are spectators, and whatever the equation names is added to them. Every structure has that same count, which stay whole on the slab but are arranged anew, and its energy is taken against the layer alone, as its own search arranged it, which needn't be the lowest way. What is added can squeeze the spectators into the rest of a small cell, which can cost more than on a wide face at this coverage. Only a metal atom that is added, bare or in a complex, may bond to spectators, and not if one of its ligands is their like. Any other bond to one counts as another species, and so as another step. Whether such a layer would form, or last at a process's temperature, isn't tested here. Each reactant and product is at its lowest found, in a cell of its own with the whole layer.", "the_layer_alone_in_rev-vdW-DF2": {"copies_by_their_bonds": {"I to 2 Al and 2 Ni": 3}}, "search": "The learned potential PET-MAD began 18 scans and 40 guesses with the bonds half made, tried tops in 112 further arrangements of the spectators, and refined the lowest. DFT tried 2 of its lowest paths, and a lower one may exist. Moves between sites, of the spectators too, are taken to be faster than the step.", "known_errors": ["Against 15 barriers of small molecules on Ru, Rh, Ir and NiAl, derived from measurements (three are those of functionals that match molecular beams, one of them RPBE), the mean absolute error was 0.41 eV (46% of the mean size) in rev-vdW-DF2, 0.50 (55%) in r²SCAN+rVV10, 0.35 (39%) in optB88-vdW and 0.16 (18%) in RPBE. On average rev-vdW-DF2 put the 7 from the gas 0.56 eV (77%) too low, the 5 splittings on the surface 0.29 eV (31%) too low and the 3 recombinations 0.28 eV (22%) too high. In rev-vdW-DF2, 29 differences between them of over 0.2 eV (0.87 on average) were 58% off, and 86% had the right sign. So rev-vdW-DF2 missed our pass mark (0.2 eV and 25%, with differences under 50% off and 85% right in sign). RPBE met it. Trends between faces are barely tested. No measured case had a halogen, a precursor or a large ligand, or was on Mo or a silicide.", "That check is of clean faces. Among spectators only two values were checked, water's binding among O on Ru and CO's barrier to burning among O on Rh (with 0.44 of a layer, against the measured 0.5), and the mean absolute error was 0.18 eV (20% of the mean size) in rev-vdW-DF2, 0.33 (37%) in r²SCAN+rVV10, 0.18 (21%) in optB88-vdW and 0.27 (30%) in RPBE. These are too few for a pass.", "A lower arrangement may exist. A fragment that is no step's reactant has seldom had such a start.", "Of 161 random states and tops on covered faces, a search twice as long from another seed found one lower by over 0.1 eV for 29 (18%), by 1.12 eV at most, and only a higher one for 25. It found one for 1 of the 2 that had none.", "In 14 random cases with no spin in the narrower cells, VASP's r²SCAN+rVV10 gave the saddles' heights over their two ends within 0.008 eV of this program's on average (1.0% of their mean size), and 0.04 eV at worst."], "outcome": "The top is a saddle that was converged on DFT's forces, with a negative curvature along its mode. DFT relaxations from its two sides gave the structures before and after it. Those could stop at 0.05 eV/Å, so either may be a shelf and no true minimum.", "top_above_the_reactants_eV": {"covered": {"rev-vdW-DF2": 1.52, "r²SCAN+rVV10": 1.59, "optB88-vdW": 1.55, "RPBE": 1.67, "range": "0.15 eV, 9% of their mean size (0.07 eV without RPBE)"}, "clean": {"rev-vdW-DF2": 1.43, "r²SCAN+rVV10": 1.49, "optB88-vdW": 1.46, "RPBE": 1.56}}, "top_above_the_free_molecule_eV": {"covered": {"rev-vdW-DF2": -0.74, "r²SCAN+rVV10": -0.99, "optB88-vdW": -0.63, "RPBE": 0.12, "range": "1.11 eV, 179% of their mean size (0.36 eV without RPBE)", "signs": "differ, but only by RPBE's"}, "clean": {"rev-vdW-DF2": -0.72, "r²SCAN+rVV10": -0.96, "optB88-vdW": -0.6, "RPBE": 0.09}}, "top_above_the_products_eV": {"covered": {"rev-vdW-DF2": 0.96, "r²SCAN+rVV10": 1.13, "optB88-vdW": 0.96, "RPBE": 1.0, "range": "0.17 eV, 17% of their mean size (0.17 eV without RPBE)"}, "clean": {"rev-vdW-DF2": 0.95, "r²SCAN+rVV10": 1.12, "optB88-vdW": 0.96, "RPBE": 0.92}}, "reaction_energy_eV": {"covered": {"rev-vdW-DF2": 0.56, "r²SCAN+rVV10": 0.46, "optB88-vdW": 0.59, "RPBE": 0.67, "range": "0.21 eV, 37% of their mean size (0.13 eV without RPBE)", "signs": "agree"}, "clean": {"rev-vdW-DF2": 0.48, "r²SCAN+rVV10": 0.38, "optB88-vdW": 0.51, "RPBE": 0.63}}, "rise_of_the_top_from_the_clean_face_eV": {"rev-vdW-DF2": -0.02, "r²SCAN+rVV10": -0.02, "optB88-vdW": -0.03, "RPBE": 0.02, "range": "0.05 eV, of values near zero (0.01 eV without RPBE)", "signs": "too near zero to tell"}, "rates": {"about": "By transition-state theory, at kT/h over the highest in free energy of the top and the two sides, with no tunnelling, diffusion or count of equivalent paths. Where two fragments meet, a constant is per site, and is to be multiplied by both coverages. The adsorbate's atoms vibrate harmonically on a rigid slab, with imaginary modes and those under 50 cm⁻¹ raised to that, which understates the entropy of what is loosely bound. They leave out the layer's own vibrations and the entropy of its arrangements.", "°C": [200, 300, 400], "forward": {"rev-vdW-DF2_zero_point_change_to_the_top_eV": -0.16, "rev-vdW-DF2_prefactor_over_the_top_at_300_°C_per_s": "1.4e+13", "log10_rate_constant_per_s": {"rev-vdW-DF2": [-1.4, 1.2, 3.0], "r²SCAN+rVV10": [-2.2, 0.5, 2.5], "optB88-vdW": [-1.8, 0.9, 2.8], "RPBE": [-3.1, -0.2, 1.9], "range": [1.7, 1.4, 1.1], "range_without_RPBE": [0.8, 0.7, 0.5]}}, "backward": {"rev-vdW-DF2_zero_point_change_to_the_top_eV": -0.01, "rev-vdW-DF2_prefactor_over_the_top_at_300_°C_per_s": "8.5e+12", "log10_rate_constant_per_s": {"rev-vdW-DF2": [2.8, 4.6, 5.9], "r²SCAN+rVV10": [1.0, 3.1, 4.6], "optB88-vdW": [2.8, 4.6, 5.9], "RPBE": [2.3, 4.2, 5.6], "range": [1.8, 1.5, 1.3], "range_without_RPBE": [1.8, 1.5, 1.3]}}, "from_the_gas": {"about": "Of an ideal gas that is trapped at every collision, and then either leaves or takes this step, on 15 sites a nm². It assumes a free way to where the path begins, which may be a ready hole in the layer, so the real chance may be orders of magnitude lower.", "collisions_per_site_and_s_at_10_Pa": [16000.0, 14000.0, 13000.0], "log10_chance_per_collision_if_the_way_in_is_free": {"rev-vdW-DF2": [0.0, 0.0, 0.0], "r²SCAN+rVV10": [0.0, 0.0, 0.0], "optB88-vdW": [0.0, 0.0, 0.0], "RPBE": [-4.1, -4.0, -3.9], "range": [4.1, 4.0, 3.9], "range_without_RPBE": [0.0, 0.0, 0.0]}}}, "in_rev-vdW-DF2": {"apart": {"C2H2*": "C to 1 Al and 2 Ni (×2)", "CHC*": "C to 1 Al and 2 Ni (×2)", "H*": "H to 1 Al and 2 Ni"}, "along_the_path": {"before": {"eV_against_the_top_on_the_structures_mesh": -0.15, "parting_C3–H4_Å": 1.2, "bonded": "C to 1 Al and 1 Ni; C to 1 Al and 2 Ni; H to 1 Ni"}, "top": {"eV_against_the_top_on_the_structures_mesh": 0.0, "parting_C3–H4_Å": 1.56, "bonded": "C to 1 Al and 1 Ni; C to 1 Al and 2 Ni; H to 1 Ni"}, "after": {"eV_against_the_top_on_the_structures_mesh": -0.72, "parting_C3–H4_Å": 3.01, "bonded": "C to 1 Al and 1 Ni; C to 1 Al and 2 Ni; H to 1 Al and 2 Ni"}}, "at_the_top": {"bonds_to_the_slab_Å": {"C1–Al(s)": [2.01], "C1–Ni(s)": [2.08], "C3–Al(s)": [2.01], "C3–Ni(s)": [2.01, 2.09], "H4–Ni(s)": [1.49]}, "own_bonds_Å": {"C1–H2": 1.1, "C1–C3": 1.4}, "bader_charge_e": -1.56, "bader_charges_e": {"C1": -0.72, "H2": 0.05, "C3": -0.87, "H4": -0.03}, "work_function_eV": {"the_layer_alone": 4.39, "with_it": 4.31}, "wavenumbers_cm-1": "794i 270 325 367 380 491 559 659 973 1235 1888 3016", "to_the_nearest_spectators_Å": ["C1–I(l) 3.83", "H4–I(l) 4.01", "H4–I(l) 4.27"], "structure_Å": "C1 0.00 0.00 1.50; H2 0.35 0.57 2.37; C3 0.50 -1.24 1.09; H4 -0.69 -2.22 1.34; Al(s) -1.44 0.24 0.12; Ni(s) 1.21 0.27 -0.17; Al(s) 1.99 -2.17 0.12; Ni(s) -0.63 -2.36 -0.14; I(l) -1.20 3.58 2.11; I(l) -4.47 -1.16 2.15; I(l) -3.25 -5.54 2.12"}}, "doubts": ["The barrier to getting through the layer from the gas has no estimate here, and may be what limits this step."], "run_times": ["a search for a fragment's layers with the learned potential PET-MAD (74 atoms): 964 s on 16 vCPUs (AMD EPYC).", "anneals by molecular dynamics, and relaxations with a learned potential, and not DFT (67 atoms): 43 s on one shared H100.", "relaxations with a learned potential, and not DFT (67 atoms): 1 s on one shared H100.", "rev-vdW-DF2 relaxation of a slab in our DFT code, 5 runs (67 atoms): 32 to 48 s each on 16 vCPUs (AMD EPYC).", "rev-vdW-DF2 single point on a slab in our DFT code, with a search for lower electronic states, 3 runs (67 to 71 atoms): 24 to 369 s each on 16 vCPUs (AMD EPYC, Intel Xeon).", "a search for a fragment's poses with the learned potential PET-MAD (68 atoms): 82 s on 16 vCPUs (AMD EPYC).", "a search for a step's saddles with the learned potential PET-MAD, 2 runs (68 to 71 atoms): 563 to 890 s each on 16 vCPUs (AMD EPYC, Intel Xeon).", "a search for a fragment's poses among spectators with the learned potential PET-MAD (71 atoms): 167 s on 16 vCPUs (AMD EPYC).", "rev-vdW-DF2 search for a saddle and its ends in our DFT code, with the learned potential PET-MAD choosing the steps (71 atoms): 468 s on 16 vCPUs (AMD EPYC).", "r²SCAN+rVV10 single point on a slab in our DFT code, with a search for lower electronic states, 2 runs (67 to 71 atoms): 103 to 126 s each on 16 vCPUs (AMD EPYC, Intel Xeon).", "optB88-vdW single point on a slab in our DFT code, with a search for lower electronic states, 2 runs (67 to 71 atoms): 41 to 48 s each on 16 vCPUs (AMD EPYC).", "RPBE single point on a slab in our DFT code, with a search for lower electronic states, 2 runs (67 to 71 atoms): 35 to 38 s each on 16 vCPUs (AMD EPYC, Intel Xeon).", "rev-vdW-DF2 force constants of an adsorbate by finite differences in our DFT code (71 atoms): 251 s on 16 vCPUs (AMD EPYC)."]}